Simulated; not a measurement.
{"formula": "TlCrPuO6", "space_group": "P-31c", "property": "magnetic ground state among collinear orders", "method": {"name": "r²SCAN+U (U = 1 eV on Cr and 1 eV on Pu)", "program": "dft", "known_error": "On oxides and halides with a U in our tests, it told rightly whether a magnet has a net moment or is an antiferromagnet in 158 of 184, missed measured ordered moments by 0.3 μB on average, and gave an order to 10 of 11 that really have none."}, "notes": ["The moments are spins alone, and a site's is that within a sphere whose radius is about 0.4 of its atom's shortest bond.", "The values with spin–orbit coupling rest on a further run, with no atom moved and the spins started along c. All the others leave it out. A small change in an actinide's spin doesn't show that the coupling matters little.", "The moments on plutonium are the spins alone, without the orbital moment, which opposes the spin and is usually as large or larger. The real moments on plutonium, and their order, may be quite different, or they may vanish.", "In our tests on oxides, the gap in r²SCAN with a U missed measured ones by 0.5 eV on average, and was about as often too wide as too narrow."], "caution": "Some of these results are doubtful; see the notes after them.", "values": {"magnetic_order": "ferromagnetic", "kind_of_order_is_decided_in_this_method": false, "net_moment_μB_per_formula_unit": 5.0, "magnetisation_T": 0.51, "site_moments_μB": {"Cr": 2.26, "Pu": 2.41, "O": -0.1}, "with_spin_orbit": {"sizes_of_spin_moments_μB": {"Cr": 2.27, "Pu": 2.21}, "net_spin_moment_μB_per_formula_unit": 4.9}, "without_it_on_the_same_k_points": {"sizes_of_spin_moments_μB": {"Cr": 2.26, "Pu": 2.41}, "net_spin_moment_μB_per_formula_unit": 5.0}, "list_of_orders": [{"order": "parallel spins", "energy_meV_per_magnetic_atom": 0}, {"order": "spins opposed in none of the Cr–Pu pairs at 3.06 Å, half at 4.72 Å and none at 6.12 Å", "energy_meV_per_magnetic_atom": 0.6}, {"order": "spins opposed in none of the Cr–Pu pairs at 3.06 Å, all at 4.72 Å and none at 6.12 Å", "energy_meV_per_magnetic_atom": 1.1}, {"order": "spins opposed in 1/3 of the Cr–Pu pairs at 3.06 Å, none at 4.72 Å and all at 6.12 Å", "energy_meV_per_magnetic_atom": 30}, {"order": "spins opposed in all of the Cr–Pu pairs at 3.06 Å, none at 4.72 Å and all at 6.12 Å", "energy_meV_per_magnetic_atom": 117}, {"order": "Cr opposed to Pu (spins opposed in all of the Cr–Pu pairs at 3.06 Å, all at 4.72 Å and all at 6.12 Å)", "energy_meV_per_magnetic_atom": 121}]}, "structure": {"cell": {"a": 5.302, "c": 9.435}, "sites": [["Tl", "2b", 0, 0, 0], ["Cr", "2c", "1/3", "2/3", 0.25], ["Pu", "2d", "2/3", "1/3", 0.25], ["O", "12i", 0.0155, 0.363, 0.1361]], "relaxed_in": "r²SCAN+U (U = 1 eV on Cr and 1 eV on Pu)", "starting_structure": "a calculated one from the Alexandria database"}, "ground_state": {"method": "r²SCAN+U", "program": "dft", "energy_above_hull_meV_per_atom": 176}, "notes_on_the_results": {"notes": ["By their coarse meshes of k-points, the list's energies can be several meV off.", "The magnetic order is undecided, since the lowest states are too close to rank with confidence. One of them has opposed spins and no net moment, and the values are for another.", "This is the lowest state found from 16 collinear starts. The list's distances and energies, per Cr or Pu atom, are from rougher runs with fewer k-points, on the structure relaxed from parallel spins. With the full k-points, and relaxed only where that promised a gain, the best other state lies 0.6 meV per Cr or Pu atom higher. The gap depends on the order: in r²SCAN+U and on the same k-points, another state, with opposed spins and no net moment, has a gap that is 0.07 eV wider. In the rougher runs, an opposed order at +1.1 meV per Cr or Pu atom has a gap in r²SCAN+U that is 0.16 eV wider than parallel spins'. The list leaves out further states, from +30 up.", "The electrons with a U may settle in several states, and this is the lowest that a search found in this cell."]}}